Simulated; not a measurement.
{"formula": "LiCaUN3", "space_group": "P2_1/m", "property": "spin–orbit splittings at the band edges", "method": {"name": "r²SCAN with spin–orbit coupling", "program": "dft", "known_error": "In our tests on 11 semiconductors with no atom heavier than tellurium, r²SCAN's split-off energies were typically 5% under the measured ones (in Carrier and Wei, arXiv:cond-mat/0403409), while its gaps are usually too narrow, and its spin splittings have had only one test against measurement (Sakano et al., arXiv:1205.3005)."}, "notes": ["The bands, and so the gap, were made self-consistent with spin–orbit coupling, with no atom moved.", "The crystal has an inversion, which with time reversal keeps every level twofold, so no band's spins are split.", "Coordinates of k are in the reciprocal axes of the conventional cell.", "The remaining notes are on the crystal's structure and ground state.", "In our tests against measurement, r²SCAN bound U₂N₃ too strongly, by 0.12 to 0.15 eV per atom, though it had UN's formation energy right.", "The gap in r²SCAN is typically 20 to 30% too narrow, by our tests.", "With spin–orbit coupling a gap in r²SCAN is usually too narrow, so it needn't be nearer the real one than the gap without."], "values": {"r²SCAN_gap_without_the_coupling_eV": 1.42, "r²SCAN_gap_with_the_coupling_eV": 1.09, "valence_top_at": "zone-boundary point k = (0, 0, 0.5)", "conduction_bottom_at": "near k = (0.46, 0.11, −0.46)", "valence_spin_splitting_meV": 0, "valence_spin_splitting_coefficient_α_eV_Å": 0, "conduction_spin_splitting_meV": 0, "conduction_spin_splitting_coefficient_α_eV_Å": 0}, "structure": {"cell": {"a": 5.972, "b": 3.587, "c": 8.322, "beta": 102.66}, "sites": [["Li", "2e", 0.1573, 0.25, 0.046], ["Ca", "2e", 0.8677, 0.25, 0.3087], ["U", "2e", 0.6271, 0.25, 0.6774], ["N", "2e", 0.2932, 0.25, 0.4998], ["N", "2e", 0.463, 0.25, 0.2112], ["N", "2e", 0.9483, 0.25, 0.8157]], "relaxed_in": "r²SCAN", "starting_structure": "a calculated one from the Alexandria database"}, "ground_state": {"method": "r²SCAN", "program": "dft", "energy_above_hull_meV_per_atom": 73, "magnetic_order": "none"}, "notes_on_the_results": {"notes": ["Without the coupling, the conduction edge at the zone-boundary point k = (0.5, 0, −0.5) has three levels within 235 meV. With it, the second pair of levels there lies 85 meV higher than the first, and the third 519 meV higher. The closest fit to one threefold level has a split-off energy of 449 meV, with the reverse of the coupling's sign in p orbitals. That doesn't count as a value, since they may be unrelated f levels of U.", "Without the coupling, the valence edge isn't a threefold level that lies clear of the other bands, so it gets no split-off energy."]}, "run_times": {"this_property": ["r²SCAN+SOC single point with band energies (12 atoms, 60 k-points, with a search for the band edges over many further k-points): 13 s on 16 vCPUs (Intel Xeon)."]}}